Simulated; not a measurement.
{"formula": "Lu2Ge2O7", "space_group": "C2/m", "property": "quasiparticle band gap", "method": {"name": "G₀W₀ from r²SCAN with the DFT code's correction for the incomplete basis and the self-energy's off-diagonal terms, without phonons or spin–orbit coupling, but for the values that name the coupling", "program": "The DFT code, with the basis correction and the off-diagonal terms from", "known_error": "In our tests on 3 compounds of Lu, G₀W₀ from r²SCAN with the basis correction and the self-energy's diagonal alone was 0.5 eV (8%) wider than the one measured band gap, of 5.79 eV. It lay from 0 to 0.12 eV below the 2 measured optical gaps, which excitons can lower, and differed from them by 4% in the median. Spin–orbit coupling was included in 2 of those tests. This record also has the off-diagonal terms, which usually narrow the gaps of Lu's oxides. With them and with spin–orbit coupling, in one compound of Lu, G₀W₀ from r²SCAN was 0.1 eV (1%) wider than the one measured band gap, of 5.79 eV."}, "notes": ["For the gap with spin–orbit coupling, each band edge is moved as the coupling moves it in r²SCAN.", "r²SCAN puts lutetium's filled 4f level too high, so the change that the coupling makes there may be far too large.", "Excitons absorb light below this gap: by some tens of meV in a covalent semiconductor, by up to several tenths of an eV in an oxide, and by 1 to 4 eV where molecular ions or separate groups, such as NO₂⁻ or VO₄³⁻, hold them.", "Coordinates of k are in the reciprocal axes of the conventional cell."], "caution": "Some of these results are doubtful; see the notes after them.", "values": {"band_gap_eV": 6.67, "gap_type": "direct, or nearly so", "valence_top_at": "Γ", "conduction_bottom_at": "Γ", "least_direct_gap_eV": 6.67, "numerical_error_eV": 0.25, "quasiparticle_weight_at_valence_top": 0.79, "quasiparticle_weight_at_conduction_bottom": 0.85, "gap_between_the_same_states_in_r²SCAN_eV": 4.51, "gap_between_the_same_states_with_bare_exchange_eV": 15.1, "band_gap_with_spin_orbit_eV": 6.57, "least_direct_gap_with_spin_orbit_eV": 6.57}, "structure": {"cell": {"a": 6.862, "b": 8.99, "c": 4.953, "beta": 102.37}, "sites": [["Lu", "4g", 0, 0.3071, 0], ["Ge", "4i", 0.231, 0, 0.4084], ["O", "2c", 0, 0, 0.5], ["O", "4i", 0.4023, 0, 0.7252], ["O", "8j", 0.2398, 0.1606, 0.211]], "relaxed_in": "r²SCAN", "starting_structure": "a calculated one from the Alexandria database"}, "ground_state": {"method": "r²SCAN", "program": "dft", "energy_above_hull_meV_per_atom": 28, "band_gap_eV": 4.5, "magnetic_order": "none"}, "notes_on_the_results": {"notes": ["Other k-points, in another valley or along a flat band, lie so near an edge in energy that whether the gap is direct is too close to tell. Taken at face value, the valence band is 0.02 eV lower at a point near k = (0.2, 0, 0.17) than at Γ.", "On 36 k-points, with the screening and the empty bands cut off at 100 eV, G₀W₀'s gap is an unconverged 6.44 eV between the two states that form the edges with the basis correction, but before the bands mix. Extrapolating the mesh, from 16 and 36 points, changes that by −0.01 eV. The DFT code's own correction for the incomplete basis, taken from two further runs on that finer mesh, one without it and one with it and with the program's own choice of bands and screening cutoff, changes it by +0.46 eV. The self-energy's off-diagonal terms, which let the bands mix, are from one more run on that mesh, and change the gap by −0.21 eV. The numerical error is about ±0.25 eV, mostly from the basis. The basis's share of that error isn't measured for this crystal, but is taken as 40% of the correction, and at least 0.25 eV. That of the mixing isn't estimated, and is left out.", "Where r²SCAN mixes Lu's filled 4f levels into the valence top, the off-diagonal terms can undo part of that and raise the top, though no second code has checked by how much.", "The weights Z, the gaps between the same states and any remark on the bands' order are for the states before they mix.", "The compact f levels of Lu converge very slowly with the basis in GW, so where they form a band edge, the gap rests on the DFT code's correction for that basis, and may be off by a few tenths of an eV. Its accuracy isn't established for Lu, where the error may be larger.", "The quasiparticle equation is linearised, but for the off-diagonal terms' effect, which is the difference between its roots with and without them. The weights Z are from the runs without the basis correction.", "The DFT code gives the quasiparticle levels and their correction for the basis, and our own scripts extrapolate them in k-points and interpolate them onto a denser mesh of k-points.", "The remaining notes are on the crystal's structure and ground state.", "The crystal lies 28 meV per atom above another structure of this formula, one built by analogy with a form of Ho₂Ge₂O₇, in space group Fd-3m.", "Another structure of this formula, a measured one (COD 1563634) in space group P4_12_12, lies 9 meV per atom below the crystal."]}, "run_times": {"this_property": ["G₀W₀@r²SCAN quasiparticle energies with their ground state (11 atoms, 16 k-points, 399 bands, 100 eV screening cutoff): 19 s on 4 vCPUs (AMD EPYC).", "G₀W₀@r²SCAN quasiparticle energies with their ground state (11 atoms, 36 k-points, 399 bands, 100 eV screening cutoff): 78 s on 16 vCPUs (Intel Xeon).", "r²SCAN single point with band energies (11 atoms, 75 k-points, bands at 15 k-points): 5 s on 4 vCPUs (Intel Xeon 6975P-C).", "G₀W₀@r²SCAN quasiparticle energies without the basis correction, with their ground state (11 atoms, 36 k-points, 399 bands, 100 eV screening cutoff): 54 s on 4 vCPUs (Intel Xeon).", "G₀W₀@r²SCAN quasiparticle energies with the basis correction, with their ground state (11 atoms, 36 k-points, 293 bands, 101 eV screening cutoff): 65 s on 4 vCPUs (Intel Xeon).", "G₀W₀@r²SCAN quasiparticle energies with the basis correction and off-diagonal terms, with their ground state (11 atoms, 36 k-points, 293 bands, 101 eV screening cutoff): 91 s on 4 vCPUs (Intel Xeon).", "r²SCAN+SOC single point with band energies (11 atoms, 75 k-points, with a search for the band edges over many further k-points): 9 s on 16 vCPUs (AMD EPYC).", "Together these used 39 vCPU-minutes."]}}